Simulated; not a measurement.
{"formula": "Pb3GeO5", "space_group": "P2_1", "property": "point defect", "of": {"defect": "Bi on Pb's site", "site": ["Pb", "2a", 0.476, 0.2487, 0.0526]}, "method": {"name": "HSE06 supercell at one k-point, with the atoms held where r²SCAN left them after a search in PBEsol, and corrected for its size", "program": "VASP 6.6.1, with our DFT code for the band gap and the permittivities, and pydefect 0.10.1 for the correction"}, "notes": ["Spin–orbit coupling is left out, and could move a level in the 6p shell of Bi by half an eV or more, though hardly one in its 6s shell.", "Only the nearest neighbours are listed, so longer bonds may be left out.", "In such a compound of Pb, HSE06's gap may be too wide as well as too narrow, and the levels' depths err with it.", "The remaining notes are on the crystal's structure and ground state.", "The gap in r²SCAN is typically 20 to 30% too narrow, by our tests.", "With spin–orbit coupling a gap in r²SCAN is usually too narrow, so it needn't be nearer the real one than the gap without."], "caution": "Some of these results are doubtful; see the notes after them.", "values": {"host_band_gap_eV": 3.31, "stable_charges": null, "transition_levels": [{"charges": "+1/-1", "above_valence_band_eV": null, "below_conduction_band_eV": null}]}, "structure": {"cell": {"a": 5.314, "b": 10.552, "c": 5.543, "beta": 93.17}, "sites": [["Pb", "2a", 0.0058, 0, 0.019], ["Pb", "2a", 0.0146, 0.7332, 0.4953], ["Pb", "2a", 0.476, 0.2487, 0.0526], ["Ge", "2a", 0.4758, 0.0082, 0.5536], ["O", "2a", 0.1248, 0.6936, 0.8933], ["O", "2a", 0.2, 0.5434, 0.4029], ["O", "2a", 0.3332, 0.0691, 0.8109], ["O", "2a", 0.3296, 0.0904, 0.3058], ["O", "2a", 0.4265, 0.8446, 0.5323]], "relaxed_in": "r²SCAN", "starting_structure": "a measured one from the Crystallography Open Database"}, "ground_state": {"method": "r²SCAN", "program": "our DFT code", "energy_above_hull_meV_per_atom": 0, "magnetic_order": "none"}, "notes_on_the_results": {"notes": ["Charges from +1 to −1 were calculated, in a supercell of 72 atoms whose images lie 11.1 Å apart. There, at one mean-value k-point, away from Γ, VASP relaxed eleven defect structures with PBEsol, and then, with r²SCAN, the best at each charge that the defect held. A relaxation stops, often at its first step in the second functional, once it is predicted to gain under 4 meV more in the first or 8 meV in the second, and that gain is counted. One that runs out of steps may have up to 50 meV left. The size correction (after Kumagai and Oba) uses a static permittivity of 12 to 28 by axis. Of three sites it is on the one that is lowest at a charge of +1, by 0.01 and 0.11 eV in PBEsol. Its other charges were started only there, and on another site its levels may differ.", "VASP then ran HSE06 on four of the defect's structures and on the perfect cell, with the atoms held. Those are the states that were stable in r²SCAN or might become so, and the hybrid hasn't tested any other charge. The valence-band top is the perfect cell's highest level, moved by r²SCAN's step from its k-point to the true top, and the gap of 3.3 eV is HSE06's by our DFT code. These values leave out spin–orbit coupling, which narrows the ground state's gap by 0.17 eV.", "As the Fermi level rises through the gap, the defect's charge seems to go from +1 to −1. (+1/−1) isn't settled: at a charge of 0, the study in r²SCAN, with self-interaction taken out, traps its electron, and the hybrid binds it less than that study does, and by under 0.6 eV if at all, on a structure from that study. Whatever that state's energy, the charges +1 and −1 cross 3.04 eV above the valence-band top and 0.26 eV below the conduction-band bottom, so the donor level is at least that deep. The charge of −1 may not be stable at all, since the state at a charge of 0 may lie lower.", "Counting from the valence-band top, the study from r²SCAN's energies, in the same gap, has (+1/0) at 2.87 eV; (0/−1) unsettled at 3.09 eV. That study's energy at a charge of 0 isn't plain r²SCAN's, whose self-interaction tends to spread a carrier. The trapped electron's energy is taken from its orbital, as calculated in the same structure without that carrier.", "At a charge of +1, it has 4 O at 2.09 to 2.32 Å, where Pb had 4 O at 2.20 to 2.54 Å. At a charge of −1, it has 4 O at 2.34 to 2.47 Å, where Pb had 4 O at 2.20 to 2.54 Å, and lies 0.5 Å off the site, and one O atom has moved 0.9 Å away from the defect's site.", "With self-interaction taken out, the study in r²SCAN traps an electron 0.44 eV from the conduction-band bottom, at a charge of 0. Methods can differ by half an eV or more on such a carrier, even on one structure.", "These further numbers aren't settled. A state at a charge of 0 isn't counted, since a carrier is bound less than in r²SCAN with its self-interaction taken out. If it is counted, then by HSE06's own states, at +1, 0 and −1, the metastable (+1/0) lies 0.03 eV below the conduction-band bottom.", "The remaining notes are on the crystal's structure and ground state.", "Learned potentials relaxed some other structures of this formula and put them higher, and DFT didn't calculate them, so one may still be lower."], "on_the_method": {"known_error": "Twenty donors' levels were 0.13 eV from measured ones on average, but the eight deeper than 0.1 eV were 0.3 off and the worst 1.2."}}, "run_times": {"this_property": ["Our DFT code, r²SCAN single point (18 atoms, 36 k-points): 20 s on 4 vCPUs (Intel Xeon 6975P-C).", "Our DFT code, HSE06 single point with band energies (18 atoms, 45 k-points, bands at 2 k-points): 2.7 min on 16 vCPUs (AMD EPYC).", "Our DFT code, r²SCAN single point with band energies (18 atoms, 64 k-points, bands at 4 k-points): 16 s on 4 vCPUs (AMD EPYC).", "Our DFT code, r²SCAN DFPT Γ-point phonons, permittivity and Born charges with their ground state (18 atoms, 48 k-points, further k-points of its own for the field's response): 83 s on 16 vCPUs (AMD EPYC).", "pydefect, finite-size charge corrections, 15 runs: 2 to 3 s each on 4 vCPUs, summing to 41 s.", "Its runs, timed or not, include those on the perfect crystal, and the semilocal search for the defect's structures."]}}